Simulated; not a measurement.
{"material": "amorphous Si₅₁P₂₆Y₂₃ oxide", "nominal_atomic_percent": {"O": 66.83, "P": 8.62, "Si": 16.92, "Y": 7.63}, "how_its_cells_were_made": "The learned potential PET-MAD-S 1.6 cooled 6 melts of about 99 atoms (starting temperature 4100 to 4400 K) at 90 to 97 K/ps, with its pressure corrected to DFT's, to 45% of their starting temperature, and then to 300 K in a few ps. VASP, in r²SCAN+rVV10 without spin, then relaxed each glass's atoms and volume at 0 K. Springs kept the hot anions from pairing. So fast a quench leaves more disorder than a real glass has, and the composition may really crystallise or unmix.", "cell": "Number 3 of 6. One cell's values scatter about the glass's.", "atoms_in_the_cell": {"O": 67, "P": 9, "Si": 17, "Y": 7}, "structure": {"method": "A learned potential's quench, last relaxed in r²SCAN+rVV10 by our DFT code.", "cubic_cell_side_angstrom": 11.21, "positions_angstrom": {"O": [[10.92, 6.25, 1.33], [2.09, 2.5, 1.35], [6.8, 3.4, 3.87], [3.59, 9.86, 6.92], [0.83, 11.04, 10.0], [5.12, 10.65, 0.89], [4.91, 2.69, 8.12], [9.74, 7.26, 9.91], [5.24, 5.1, 7.6], [10.33, 3.54, 7.2], [1.19, 10.64, 7.48], [3.01, 7.24, 6.71], [9.13, 6.67, 2.95], [10.69, 1.24, 8.53], [0.81, 5.63, 6.59], [6.41, 4.14, 9.52], [5.74, 8.77, 10.06], [7.78, 1.44, 5.53], [5.13, 1.83, 5.3], [7.55, 7.73, 0.66], [0.21, 7.85, 3.17], [7.62, 6.72, 8.86], [7.56, 3.9, 0.68], [1.48, 4.71, 11.2], [6.49, 6.14, 2.61], [2.7, 0.98, 5.92], [7.19, 7.03, 5.59], [7.58, 9.56, 2.56], [7.16, 3.44, 7.23], [0.9, 8.14, 5.6], [3.14, 2.92, 10.1], [4.97, 2.14, 1.34], [3.26, 9.13, 11.0], [10.4, 0.77, 5.31], [3.32, 7.08, 9.5], [10.46, 9.54, 8.65], [3.14, 2.51, 3.85], [2.24, 6.32, 1.98], [5.55, 5.99, 0.18], [1.45, 4.26, 3.12], [0.63, 2.33, 10.47], [3.81, 11.2, 3.74], [0.75, 10.37, 4.12], [5.05, 1.06, 10.14], [9.74, 6.03, 7.74], [7.19, 1.02, 0.38], [3.94, 4.89, 3.01], [6.62, 9.47, 5.15], [0.73, 1.64, 3.48], [9.75, 5.19, 5.22], [9.71, 9.09, 4.79], [8.4, 10.12, 11.2], [3.12, 0.79, 8.48], [5.46, 8.11, 6.98], [8.32, 2.34, 9.76], [5.14, 8.24, 1.45], [7.84, 8.91, 7.18], [2.28, 6.15, 4.47], [8.11, 0.03, 8.98], [1.41, 7.44, 11.05], [9.94, 0.85, 10.95], [4.17, 8.48, 4.63], [8.98, 4.82, 9.81], [1.67, 8.9, 9.1], [10.01, 0.2, 2.92], [9.87, 8.56, 1.45], [6.57, 0.65, 3.47]], "P": [[11.05, 1.12, 9.95], [5.96, 3.84, 8.01], [6.85, 8.37, 6.19], [10.27, 7.33, 2.28], [11.04, 0.46, 3.98], [2.48, 8.09, 10.16], [2.56, 5.38, 3.2], [9.06, 6.21, 9.1], [0.62, 10.03, 8.76]], "Si": [[6.58, 1.89, 4.52], [1.9, 3.13, 11.1], [4.01, 8.44, 6.19], [6.24, 6.96, 1.27], [4.91, 9.22, 0.13], [1.7, 6.76, 5.89], [3.75, 1.25, 4.68], [1.21, 6.1, 0.75], [4.04, 1.87, 9.23], [1.86, 2.65, 2.95], [8.3, 0.68, 10.45], [0.02, 8.9, 4.49], [8.3, 9.09, 1.24], [2.73, 11.18, 7.14], [5.59, 0.99, 0.48], [10.47, 5.0, 6.63], [7.84, 3.76, 10.36]], "Y": [[8.93, 1.95, 7.34], [5.48, 6.58, 9.25], [5.33, 9.83, 3.31], [5.79, 4.02, 1.94], [8.27, 9.03, 9.26], [8.38, 10.77, 4.35], [7.88, 5.47, 4.31]]}}, "density": {"method": "The volume that VASP's r²SCAN+rVV10 gave after the learned potential's quench.", "known_error": "It was 4% from the measured density (root mean square) in 45 oxide glasses and dense films.", "g_per_cm3": 2.89}, "thermal_conductivity": {"method": "Calculated by the harmonic theory of Allen and Feldman, in r²SCAN+rVV10 without spin, by our plane-wave PAW DFT code. That relaxed the cell's atoms again at its volume, to 0.003 eV/Å, and found its force constants by perturbation theory, at 500 eV and Γ. They were interpolated to 4×4×4 wavevectors, with the long-ranged forces of the Born charges. A mode's diffusivity sums its couplings to the others by the heat flux, and we gave that sum's delta function a Gaussian's standard deviation of 1.4 meV, which is four spacings of the lower half of the modes. The modes have Bose–Einstein statistics, and the structure is frozen at every temperature. Anharmonicity, the long free paths of sound waves, any electrons' heat and a film's interfaces are left out.", "known_error": "It usually reads low, and it failed its check on films. For about 55 bulk oxide glasses at room temperature, it gave a median 0.8 of the measured value, and 0.65 to 1.1 for eight in ten. About a quarter of those were measured as diffusivities, which we multiplied by our own heat capacities. For 19 oxide and nitride films the median was 0.8 too, but that range was 0.5 to 1.6, and it predicted the changes between one laboratory's films no better than assuming none. In–Zn and In–Ga–Zn oxides read 0.45 to 0.75, and no oxide of Hf or Zr could be checked. Other temperatures are nearly unchecked, and the cold values can be much lower still, as Si₃N₄'s was at 100 K.", "at_300_k_w_per_m_k": 0.711, "along_x_y_and_z_at_300_k_w_per_m_k": [0.736, 0.786, 0.61], "by_temperature_w_per_m_k": {"100 K": 0.391, "150 K": 0.519, "200 K": 0.604, "250 K": 0.665, "300 K": 0.711, "400 K": 0.774, "500 K": 0.816, "600 K": 0.843}}, "dielectric_response": {"method": "Perturbation theory in r²SCAN+rVV10 by our DFT code, on a shifted 2×2×2 mesh, with the ions' part from the harmonic modes at Γ. One soft mode can dominate that part in a cell.", "known_error": "These weren't themselves checked against measurements. In 356 oxide cells both constants were a median 2% above those of a method in VASP, whose static constant erred by about 25% against measured oxides. That one was 1.6 to 1.8 times too high for five of nine films with much La or Zr, and only 0.4 to 0.6 of the four highest measured constants, those of Nb₂O₅, SrTa₂O₆, LaLuO₃ and a bismuth borate.", "electronic_dielectric_constant": 2.48, "static_dielectric_constant": 6.22, "mean_born_charges_e": {"O": -1.7, "P": 3.61, "Si": 3.31, "Y": 3.61}}, "run_times": ["r²SCAN+rVV10 relaxation, perturbation theory with a field and Allen–Feldman sums in our DFT code (100 atoms): 454 s on 16 vCPUs (AMD EPYC)."]}